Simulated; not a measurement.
{"formula": "Ba2Cu2Ga", "space_group": "Immm", "property": "orbital make-up of the electronic states", "method": {"name": "r²SCAN, with Löwdin's projections of the states", "program": "our DFT code", "known_error": "In our tests on 61 crystals, our DFT code and VASP agreed within 0.05 eV on a centre and 1 point on a share nine times in ten, but another choice of orbitals often changes a share by 10 to 60% of itself, and typically moves a centre by 0.1 eV, or by 0.3 for an early metal's d and 0.7 for a metal's p."}, "notes": ["Our DFT code projects the states on free atoms' orbitals, made orthogonal by Löwdin's method, and our own script averages over energy, so counts and shares are approximate.", "A shell's centre is the mean energy of the middle 80% of its filled states, over all its element's atoms, and its marks are the means around their 10% and 90% points. Its count includes its share of the bonds, so a formally empty shell has one too.", "Energies are from the Fermi level, and states are counted down to −12 eV, or −17 for Ba 5p, Ga 4s and Ga 4p. A shell may have gaps between its marks, so its centre is a mean and needn't be a level. Weight in a distant band can pull a mark far out, and the centre too.", "Densities of states are of both spins, and are converged to about 5%, except beside narrow peaks and in dips. Those at the Fermi level are averaged over about 0.1 eV, so beside a steep edge they take in its tail.", "The rest of the states lies in shells that aren't named, such as most elements' outer s, or in no orbital, as between the atoms. Most metals' empty p shells aren't projected on, so their neighbours' counts and shares take in part of that weight.", "The empty d shell of Ba is projected on for the shares, and not for the counts.", "The d shell of Ba is wide enough to take in part of the neighbours' states, so its weight at the Fermi level can be too high.", "These states are calculated without spin–orbit coupling, which would split Ba 5p."], "caution": "The crystal's structure or ground state is in some doubt; see the notes after the results.", "values": {"filled_shells": {"Ba 5p": {"electrons_per_atom": 6.0, "centre_eV": -14.21, "lower_mark_eV": -14.6, "upper_mark_eV": -13.8}, "Cu 3d": {"electrons_per_atom": 9.8, "centre_eV": -2.98, "lower_mark_eV": -3.6, "upper_mark_eV": -2.4}, "Ga 4s": {"electrons_per_atom": 1.6, "centre_eV": -6.19, "lower_mark_eV": -7.5, "upper_mark_eV": -1.8}, "Ga 4p": {"electrons_per_atom": 3.2, "centre_eV": -1.96, "lower_mark_eV": -5.1, "upper_mark_eV": -0.3}}, "states_at_the_fermi_level_per_eV_per_atom": 0.78, "mean_states_per_eV_per_atom_in_ranges_from_the_fermi_level": {"−1.5 to 0 eV": 0.54, "−0.3 to 0 eV": 0.58, "0 to 0.3 eV": 0.79, "0 to 1.5 eV": 0.74}, "shares_at_the_fermi_level_percent": {"Ba 5d": 47, "Ga 4p": 28, "Cu 3d": 6, "Ga 4s": 1, "the rest": 18}, "states_at_the_fermi_level_per_eV_per_atom_of_its_element": {"Ba 5d": 0.92, "Cu 3d": 0.12, "Ga 4s": 0.029, "Ga 4p": 1.1}}, "structure": {"cell": {"a": 4.395, "b": 6.24, "c": 10.027}, "sites": [["Ba", "4i", 0, 0, 0.3198], ["Cu", "4g", 0, 0.1933, 0], ["Ga", "2b", 0, 0.5, 0.5]], "relaxed_in": "r²SCAN", "starting_structure": "a calculated one from the Alexandria database"}, "ground_state": {"method": "r²SCAN", "program": "our DFT code", "energy_above_hull_meV_per_atom": 54, "magnetic_order": "none"}, "notes_on_the_results": {"notes": ["Within 1.5 eV of the Fermi level the density of states, per eV and atom and averaged over about 0.1 eV, is highest (0.90) at +1.30 eV. Within 1.5 eV of the Fermi level it is lowest (0.35) at −0.50 eV.", "The remaining notes are on the crystal's structure and ground state.", "Another structure of this formula, one from Alexandria in space group R-3m, lies 24 meV per atom below the crystal."]}, "run_times": {"this_property": ["Our DFT code, r²SCAN single point with density of states, 2 runs (5 atoms, 9×9×9 k-mesh, 16×16×16 k-mesh for the density of states): 19 to 21 s each on 16 vCPUs (AMD EPYC).", "Of these, the runs added for the analysis of the shells (methods run: r²SCAN) used 5.6 vCPU-minutes.", "Of these, the runs added for the analysis of the Fermi level (methods run: r²SCAN) used 5.1 vCPU-minutes.", "A calculation may also rest on runs that weren't added for it."]}}